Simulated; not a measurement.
{"formula": "ScPt3Al2", "space_group": "P6_3/mmc", "property": "relaxed structure and formation energy", "method": {"name": "r²SCAN", "program": "our DFT code", "known_error": "On alloys and other crystals with few anions or none in our tests, it missed measured formation enthalpies by 0.05 eV per atom and volumes by 1.5% on average. Its competing phases and elements may have used any of our builds. Put on one zero, their energies agreed within 0.13 meV per atom in nine of ten, but about one magnetic run in fifty ended in another state."}, "notes": ["A learned potential took the relaxation's first steps, and DFT finished it. No distortion of lower symmetry was looked for, except any that an order of spins or orbitals brings, so the crystal may be unstable against one.", "The values with spin–orbit coupling rest on a further run, with no atom moved. All the others leave it out. In our tests on six compounds, our DFT code and VASP differed by 0.01 eV per atom on average in the coupling's effect on the formation energy.", "The hull is built from a list of measured and predicted phases of these elements, in the same method. Most of those were relaxed by a learned potential and then loosely by DFT, which in a few left the potential's cell as it was.", "In our tests the cohesive energies of 22 transition metals missed by 0.4 eV per atom on average, and a compound carries its elements' errors in proportion.", "The states at the Fermi level are averaged over about 0.1 eV.", "A label such as Pt1 counts that element's sites, in the structure's order.", "The formation energy is relative to hcp Sc (ferromagnetic in r²SCAN, unlike the real metal; the moments lower that metal by about 40 meV per Sc atom), fcc Pt and fcc Al.", "Our list of phases has no other structure of this formula, so none was compared."], "values": {"formation_energy_eV_per_atom": -1.243, "energy_above_hull_meV_per_atom": 0, "cohesive_energy_eV_per_atom": 5.95, "band_gap_eV": 0.0, "states_at_fermi_level_per_eV_per_atom": 0.24, "unenhanced_sommerfeld_coefficient_mJ_per_K2_per_mol_of_atoms": 0.56, "density_g_per_cm3": 11.88, "volume_Å3_per_atom": 15.95, "magnetic_order": "none", "formation_energy_with_spin_orbit_eV_per_atom": -1.221, "band_gap_with_spin_orbit_eV": 0.0, "states_at_fermi_level_with_spin_orbit_per_eV_per_atom": 0.23, "dimensions_of_bonding": 3, "is_polar": false, "nearest_neighbours_Å": {"Pt–Al": 2.54, "Sc–Pt": 2.85}, "neighbours": {"Sc": "8 Pt (6 at 2.85 and 2 at 3.03 Å) and 6 Al at 3.21 Å", "Pt1": "6 Al at 2.65 Å, 6 Pt at 2.94 Å and 2 Sc at 3.03 Å", "Pt2": "4 Al (3 at 2.54 and 1 at 2.57 Å), 3 Sc at 2.85 Å and 4 Pt (1 at 2.87 and 3 at 2.94 Å)", "Al": "7 Pt (3 at 2.54, 1 at 2.57 and 3 at 2.65 Å), 3 Al at 3.15 Å and 3 Sc at 3.21 Å"}, "lowest_mixture_of_other_formulas": [{"formula": "ScPt2Al", "space_group": "P6_3/mmc", "share_of_atoms": 0.667, "formation_energy_eV_per_atom": -1.247, "structure_is_from": "OQMD"}, {"formula": "PtAl", "space_group": "P2_13", "share_of_atoms": 0.333, "formation_energy_eV_per_atom": -1.11, "structure_is_from": "the Materials Project"}], "energy_above_that_mixture_meV_per_atom": -41}, "structure": {"cell": {"a": 4.272, "c": 12.106}, "sites": [["Sc", "2b", 0, 0, 0.25], ["Pt", "2a", 0, 0, 0], ["Pt", "4f", "1/3", "2/3", 0.1316], ["Al", "4f", "1/3", "2/3", 0.5809]], "relaxed_in": "r²SCAN", "before_relaxation": {"source": "a guess, made by putting other elements into another crystal's structure, and relaxing or resizing it with learned potentials", "space_group": "P6_3/mmc", "cell": {"a": 4.276, "c": 12.126}, "sites": [["Sc", "2b", 0, 0, 0.25], ["Pt", "2a", 0, 0, 0], ["Pt", "4f", "1/3", "2/3", 0.1328], ["Al", "4f", "1/3", "2/3", 0.5806]]}}, "notes_on_the_results": {"notes": ["The relaxed crystal is itself among the listed phases, one built by analogy with a form of YPt₃Al₂.", "No lower state came from starting with parallel or opposed spins."]}, "run_times": {"relaxation_and_ground_state": ["The learned potential PET-MAD, first guess at the structure, which DFT may not use (12 atoms): 13 s on 4 vCPUs (AMD EPYC).", "Our DFT code, r²SCAN single point, 8 runs (12 atoms): from 5 s (256 k-points, light settings) to 11 s (192 k-points, spin-polarised, light settings) on 4 vCPUs (AMD EPYC), summing to 64 s.", "Our DFT code, r²SCAN single point, 3 runs (24 atoms, spin-polarised, light settings): from 15 s to 18 s (both of those: 96 k-points) on 16 vCPUs (AMD EPYC), summing to 50 s.", "Our DFT code, r²SCAN relaxation (12 atoms, 243 k-points, 5 steps): 9 s on 16 vCPUs (AMD EPYC).", "Our DFT code, r²SCAN single point with band energies (12 atoms, 324 k-points, bands at 120 k-points): 9 s on 16 vCPUs (AMD EPYC).", "Our DFT code, r²SCAN single point with density of states (12 atoms, 147 k-points, 1,176-point k-mesh for the density of states): 16 s on 4 vCPUs (AMD EPYC).", "Our DFT code, r²SCAN+SOC single point with density of states (12 atoms, 147 k-points, 1,176-point k-mesh for the density of states): 13 s on 16 vCPUs (AMD EPYC).", "Together these used 28 vCPU-minutes."]}}